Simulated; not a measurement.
{"formula": "Cu3ZnGe", "space_group": "P-1", "property": "relaxed structure and formation energy", "method": {"name": "r²SCAN", "program": "dft", "known_error": "On alloys and other crystals with few anions or none in our tests, it missed measured formation enthalpies by 0.05 eV per atom and volumes by 1.5% on average. Its competing phases and elements may have used any of our builds. Put on one zero, their energies agreed within 0.13 meV per atom in nine of ten, but about one magnetic run in fifty ended in another state."}, "notes": ["A learned potential took the relaxation's first steps, and DFT finished it. No distortion of lower symmetry was looked for, except any that an order of spins or orbitals brings, so the crystal may be unstable against one.", "The hull is built from a list of measured and predicted phases of these elements, in the same method. Most of those were relaxed by a learned potential and then loosely by DFT, which in a few left the potential's cell as it was.", "In our tests the cohesive energies of 22 transition metals missed by 0.4 eV per atom on average, and a compound carries its elements' errors in proportion.", "The states at the Fermi level are averaged over about 0.1 eV.", "A label such as Cu1 counts that element's sites, in the structure's order.", "The formation energy is relative to fcc Cu, hcp Zn and diamond Ge.", "Our list of phases has no other structure of this formula, so none was compared."], "values": {"formation_energy_eV_per_atom": 0.023, "energy_above_hull_meV_per_atom": 84, "cohesive_energy_eV_per_atom": 3.38, "band_gap_eV": 0.0, "states_at_fermi_level_per_eV_per_atom": 0.24, "unenhanced_sommerfeld_coefficient_mJ_per_K2_per_mol_of_atoms": 0.55, "density_g_per_cm3": 8.18, "volume_Å3_per_atom": 13.34, "magnetic_order": "none", "dimensions_of_bonding": 3, "is_polar": false, "nearest_neighbours_Å": {"Cu–Ge": 2.46, "Cu–Zn": 2.5}, "neighbours": {"Cu1": "3 Zn (1 at 2.52, 1 at 2.55 and 1 at 2.59 Å), 2 Ge at 2.54 and 2.58 Å and 6 Cu at 2.57 to 2.64 Å", "Cu2": "3 Ge (1 at 2.46, 1 at 2.54 and 1 at 2.58 Å), 3 Zn (1 at 2.54, 1 at 2.63 and 1 at 2.66 Å) and 4 Cu at 2.54 to 2.62 Å", "Cu3": "3 Zn (1 at 2.50, 1 at 2.62 and 1 at 2.65 Å), 2 Ge at 2.51 and 2.59 Å and 7 Cu at 2.53 to 2.64 Å [anticuboctahedron]", "Zn": "9 Cu at 2.50 to 2.66 Å and 2 Ge at 2.61 and 2.65 Å", "Ge": "7 Cu at 2.46 to 2.59 Å and 2 Zn at 2.61 and 2.65 Å"}, "shortest_distances_of_other_pairs_Å": {"Ge–Ge": 3.02, "Zn–Zn": 3.64}, "lowest_mixture_of_other_formulas": [{"formula": "Cu3Zn", "space_group": "Pm-3m", "share_of_atoms": 0.8, "formation_energy_eV_per_atom": -0.076, "structure_is_by_analogy": true}, {"formula": "Ge", "share_of_atoms": 0.2}], "energy_above_that_mixture_meV_per_atom": 84}, "structure": {"cell": {"a": 4.459, "b": 4.853, "c": 6.797, "alpha": 86.84, "beta": 85.05, "gamma": 65.63}, "sites": [["Cu", "2i", 0.0115, 0.1922, 0.361], ["Cu", "2i", 0.2935, 0.4394, 0.9132], ["Cu", "2i", 0.4499, 0.2675, 0.5509], ["Zn", "2i", 0.1256, 0.6518, 0.2729], ["Ge", "2i", 0.4212, 0.8944, 0.8143]], "relaxed_in": "r²SCAN", "before_relaxation": {"source": "a calculated one from the Alexandria database", "space_group": "P-1", "cell": {"a": 4.512, "b": 4.907, "c": 6.932, "alpha": 86.83, "beta": 85.29, "gamma": 65.62}, "sites": [["Cu", "2i", 0.0101, 0.1952, 0.3635], ["Cu", "2i", 0.2887, 0.4432, 0.9138], ["Cu", "2i", 0.4514, 0.2668, 0.5512], ["Zn", "2i", 0.1261, 0.6558, 0.2711], ["Ge", "2i", 0.4239, 0.8936, 0.8148]]}}, "notes_on_the_results": {"notes": ["No lower state came from starting with parallel spins.", "Its electrons could fill whole bands, but these overlap the next by at least 1.90 eV."]}, "run_times": {"relaxation_and_ground_state": ["The learned potential PET-MAD, first guess at the structure, which DFT may not use (10 atoms): 12 s on 4 vCPUs (AMD EPYC).", "r²SCAN single point (10 atoms, 75 k-points, spin-polarised): 16 s on 4 vCPUs (Intel Xeon).", "r²SCAN single point, 4 runs (10 atoms): from 6 s (252 k-points, spin-polarised, light settings) to 28 s (660 k-points) on 16 vCPUs, summing to 62 s.", "r²SCAN relaxation, 2 runs (10 atoms): 15 s (660 k-points, 4 steps) and 28 s (320 k-points, 6 steps) on 16 vCPUs.", "r²SCAN single point with band energies (10 atoms, 336 k-points, bands at 874 k-points): 29 s on 16 vCPUs (Intel Xeon).", "Together these used 38 vCPU-minutes."]}}